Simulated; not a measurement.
{"material": "Ni2TaAl", "structure_type": "Heusler", "space_group": "Fm-3m (225)", "method": "Plane-wave PAW DFT, on a perfect, fully ordered crystal. r²SCAN, PBEsol and RPBE each relaxed it at 0 K within its space group, and searched its primitive cell for a lower electronic or magnetic state. Each keeps its own lattice. The main method is r²SCAN, whose lattice and moments any further method takes, with no such search. Spin–orbit coupling is left out unless it's named. The linearised Boltzmann equation was solved with harmonic phonons and their couplings from density-functional perturbation theory. It leaves out thermal expansion, anharmonicity, defects, and scattering by other electrons or by spins. A mean resistivity is that of the mean conductivity. A mean free path is the Fermi surface's ρλ over the resistivity, unless it's weighted by the current.", "lab_check": "This method missed its lab check. At room temperature the main method differed from the measured phonon-limited resistivities of 10 compounds by a factor of 1.6 on average (7 too low). Studies of one compound can differ by 70%. It differed from 16 less certain values, most of which include defects' resistance, by a factor of 1.9 on average (15 too low).", "conventional_cell_by_method": {"r²SCAN": {"a_A": 5.9359}, "PBEsol": {"a_A": 5.9203}, "RPBE": {"a_A": 6.0291}}, "primitive_cell_in_r²SCAN": {"vectors_A": [[0.0, 2.968, 2.968], [2.968, 0.0, 2.968], [2.968, 2.968, 0.0]], "fractional_sites": [["Ta", 0.5, 0.5, 0.5], ["Al", 0.0, 0.0, 0.0], ["Ni", 0.25, 0.25, 0.25], ["Ni", 0.75, 0.75, 0.75]]}, "doubts": ["Some of these results are doubtful; see the notes after them."], "by_method": {"RPBE": {"resistivity_uohm_cm": {"295 K": 62.0, "373 K": 77.5, "673 K": 131.0}, "at_295_K": {"mean_free_path_nm": 1.99, "current_weighted_mean_free_path_nm": 2.32}, "on_the_0_K_Fermi_surface": {"electron_phonon_coupling": 0.797, "transport_coupling": 0.887, "log_mean_phonon_meV": 8.06, "squared_plasma_energy_eV2": 15.8}}, "r²SCAN": {"resistivity_uohm_cm": {"673 K": 141.0}}, "r²SCAN with spin–orbit coupling": {"resistivity_uohm_cm": {"673 K": 146.0}}}, "no_result_at_295_K": {"r²SCAN": "Its harmonic phonons have imaginary modes, of up to 2.4i meV, beside which the resistivity has no converged value. With any such modes left out, the bulk's mean came to 65.1 µΩ cm at 295 K, which may be far off.", "PBEsol": "Its harmonic phonons have imaginary modes, of up to 3.6i meV, beside which the resistivity has no converged value. With any such modes left out, the bulk's mean came to 69.6 µΩ cm at 295 K, which may be far off.", "r²SCAN with spin–orbit coupling": "Its harmonic phonons have imaginary modes, of up to 2.5i meV, beside which the resistivity has no converged value. With any such modes left out, the bulk's mean came to 67.1 µΩ cm at 295 K, which may be far off."}, "no_result_at_373_K": {"r²SCAN": "Its harmonic phonons have imaginary modes, of up to 2.2i meV, beside which the resistivity has no converged value. With any such modes left out, the bulk's mean came to 82.4 µΩ cm at 373 K, which may be far off.", "PBEsol": "Its harmonic phonons have imaginary modes, of up to 3.4i meV, beside which the resistivity has no converged value. With any such modes left out, the bulk's mean came to 88 µΩ cm at 373 K, which may be far off.", "r²SCAN with spin–orbit coupling": "Its harmonic phonons have imaginary modes, of up to 2.2i meV, beside which the resistivity has no converged value. With any such modes left out, the bulk's mean came to 84.9 µΩ cm at 373 K, which may be far off."}, "no_result_at_673_K": {"PBEsol": "Its harmonic phonons have imaginary modes, of up to 2.4i meV, beside which the resistivity has no converged value. With any such modes left out, the bulk's mean came to 157 µΩ cm at 673 K, which may be far off."}, "mean_resistivity_at_295_K": {"over_copper's_in_the_same_functional": {"RPBE": 33.2}}, "notes_on_the_results": {"doubts": ["Its lattice has imaginary harmonic phonons at 295 K in r²SCAN, PBEsol and r²SCAN with spin–orbit coupling, of up to 3.6i meV. Whether the real crystal keeps this structure wasn't calculated.", "By 673 K its mean free path is as short as 0.82 nm, or a few atomic spacings, where the Boltzmann equation is unreliable."]}, "run_times": ["r²SCAN relaxation of the crystal, with a search for lower electronic states, in the DFT code (4 atoms): 45 s on 32 vCPUs (AMD EPYC).", "PBEsol relaxation of the crystal, with a search for lower electronic states, in the DFT code (4 atoms): 27 s on 32 vCPUs (AMD EPYC).", "RPBE relaxation of the crystal, with a search for lower electronic states, in the DFT code (4 atoms): 29 s on 32 vCPUs (AMD EPYC).", "r²SCAN phonons and phonon-limited resistivity, in the DFT code, 3 runs (4 atoms): 287 to 1,180 s each on 32 vCPUs (AMD EPYC).", "PBEsol phonons and phonon-limited resistivity, in the DFT code, 2 runs (4 atoms): 204 to 270 s each on 32 vCPUs (AMD EPYC).", "RPBE phonons and phonon-limited resistivity, in the DFT code, 2 runs (4 atoms): 563 to 605 s each on 32 vCPUs (AMD EPYC).", "r²SCAN with spin–orbit coupling phonons and phonon-limited resistivity, in the DFT code, 2 runs (4 atoms): 1,617 to 2,024 s each on 32 vCPUs (AMD EPYC)."]}